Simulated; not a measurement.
{"series": "Competing phases: rutile TiO₂ with n times 1 N for O and 1 interstitial H, in the lowest arrangement found, stress-free", "what_changes": "the share", "about": "These values are gathered from the members' own records, and the series may have further members that aren't given here. A pair of members is compared in the methods that have both. The methods disagree on it if two put it in opposite orders, each by more than any stated margin, and it's otherwise too close to tell if one is within that margin. Signs are counted likewise. A percentage is null where the mean size is within the margin. Agreement between methods doesn't show that they're right.", "quantities": [{"quantity": "the anatase phase's energy over the rutile one's, in meV per formula unit", "methods_and_checks": [{"for": ["n = 0"], "about": "DFT in VASP at 0 K, in small ordered cells, from structures that the learned potential PET-MAD proposed. Each functional has its own relaxations, but for HSE06, which is on the r²SCAN+rVV10 structures. Of the checks against measurements that bear on such cells, r²SCAN+rVV10 passed none and missed 1, as the members' records say. Every method here puts undoped anatase, brookite and α-PbO₂-type TiO₂ below rutile, though all three are measured to lie above it."}, {"for": ["n = 1 in 16 formula units, Ti₁₆HO₃₁N", "n = 1 in 8 formula units, Ti₈HO₁₅N"], "about": "DFT in VASP at 0 K, in small ordered cells, from structures that the learned potential PET-MAD proposed. Each functional has its own relaxations, but for HSE06, which is on the r²SCAN+rVV10 structures. Of the checks against measurements that bear on such cells, r²SCAN+rVV10 passed none and missed 1, as the members' records say. A doped cell is one arrangement in one shape of cell, either of which can decide the sign of a change. Every method here puts undoped anatase, brookite and α-PbO₂-type TiO₂ below rutile, though all three are measured to lie above it."}], "members": [{"member": "n = 0", "r²SCAN+rVV10": -4.3, "PBEsol": -62.8, "LDA": -34.6, "HSE06": -91.3}, {"member": "n = 1 in 16 formula units, Ti₁₆HO₃₁N", "r²SCAN+rVV10": -7.2, "PBEsol": -63.1, "LDA": -37.2, "HSE06": -93.9}, {"member": "n = 1 in 8 formula units, Ti₈HO₁₅N", "r²SCAN+rVV10": -15.7, "PBEsol": -68.5, "LDA": -43.1, "HSE06": -97.2}], "agreement": {"margin": 1.5, "all methods": {"on_each_member's_sign": {"agree": 3, "disagree": 0}, "on_each_pair's_order": {"agree": 2, "disagree": 0, "too_close_to_tell": 1}}, "PBEsol against r²SCAN+rVV10": {"on_each_member's_sign": {"agree": 3, "disagree": 0}, "on_each_pair's_order": {"agree": 2, "disagree": 0, "too_close_to_tell": 1}, "mean_difference": -55.7, "mean_absolute_difference_as_percent_of_the_mean_size": 614.7, "mean_absolute_difference_in_changes_between_members_as_percent_of_their_mean_size": 50.0}, "LDA against r²SCAN+rVV10": {"on_each_member's_sign": {"agree": 3, "disagree": 0}, "on_each_pair's_order": {"agree": 3, "disagree": 0}, "mean_difference": -29.2, "mean_absolute_difference_as_percent_of_the_mean_size": 322.4, "mean_absolute_difference_in_changes_between_members_as_percent_of_their_mean_size": 25.4}, "HSE06 against r²SCAN+rVV10": {"on_each_member's_sign": {"agree": 3, "disagree": 0}, "on_each_pair's_order": {"agree": 3, "disagree": 0}, "mean_difference": -85.1, "mean_absolute_difference_as_percent_of_the_mean_size": 938.2, "mean_absolute_difference_in_changes_between_members_as_percent_of_their_mean_size": 48.2}}}]}